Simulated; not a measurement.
{"formula": "ZnCr2O4", "space_group": "Fd-3m", "property": "effective masses", "method": {"name": "r²SCAN+U without spin–orbit coupling or phonons, as the bare bands' conductivity masses, averaged over each edge's carriers at 300 K", "program": "The DFT code and BoltzTraP2 26.3.1"}, "notes": ["The distance to the next band is the least at one k-point, among the states within 0.1 eV of the edge.", "The masses are averaged over magnetic domains.", "The moments are held in their order, which a real crystal may have lost at 300 K. Another order, even of nearly the same energy, can halve or double a heavy mass.", "These masses can depend strongly on the U, and with the same U two codes differed by a quarter in one of our tests. Real carriers in such a crystal may hop as small polarons, which are left out.", "The remaining notes are on the crystal's structure and ground state.", "In our tests on oxides, the gap in r²SCAN with a U missed measured ones by 0.5 eV on average, and was about as often too wide as too narrow.", "r²SCAN+U can choose the wrong magnetic order, or give one to a crystal that really has none."], "caution": "Some of these results are doubtful; see the notes after them.", "structure": {"origin_choice": 2, "cell": {"a": 8.33}, "sites": [["Zn", "8a", 0.125, 0.125, 0.125], ["Cr", "16d", 0.5, 0.5, 0.5], ["O", "32e", 0.2611, 0.2611, 0.2611]], "relaxed_in": "r²SCAN+U (U = 1 eV on Cr)", "starting_structure": "a measured one from the Crystallography Open Database"}, "values": {"electron_mass_mₑ": 1.2, "electron_density_of_states_mass_mₑ": 1.2, "effective_density_of_conduction_states_at_300_K_per_cm3": 3.3e+19, "distance_to_the_next_conduction_band_of_its_spin_eV": 0.05, "hole_mass_mₑ": 3.9, "hole_density_of_states_mass_mₑ": 4.7, "effective_density_of_valence_states_at_300_K_per_cm3": 2.5e+20, "distance_to_the_next_valence_band_of_its_spin_eV": 0.0}, "ground_state": {"method": "r²SCAN+U", "program": "dft", "energy_above_hull_meV_per_atom": 0, "magnetic_order": "antiferromagnetic"}, "notes_on_the_results": {"notes": ["The magnetic cell is twice as large as the crystal's primitive cell. That folds the bands, so the next band can be the same one, brought from another wavevector.", "The remaining notes are on the crystal's structure and ground state.", "In its magnetic order, a distortion strains the crystal by up to 0.2%, which is averaged out in the structure that is given."], "on_the_method": {"known_error": "We have no test on magnets or on bands as narrow as its holes', whose masses depend strongly on the functional and the U, and whose real carriers often hop as small polarons."}}, "run_times": {"this_property": ["r²SCAN+U single point with band energies, 5 runs (28 atoms, 150 k-points, spin-polarised): from 39 s (bands at 34 k-points) to 6.4 min (bands at 320 k-points) on 16 vCPUs (AMD EPYC), summing to 16 min.", "BoltzTraP2, band interpolation and Boltzmann transport (28 atoms, 22 bands, 212 irreducible k-points): 8 s on 4 vCPUs (Intel Xeon).", "Together these used 4.3 vCPU-hours."]}}